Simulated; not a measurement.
{"formula": "Rb3CrCl7", "space_group": "P4/mbm", "property": "relaxed structure and formation energy", "method": {"name": "r²SCAN+U+rVV10 (U = 1 eV on Cr)", "program": "dft", "known_error": "On oxides and halides with a U in our tests, it missed measured formation enthalpies by 0.03 eV per atom and volumes by 2% on average. Its competing phases and elements may have used any of our builds. Put on one zero, their energies agreed within 0.13 meV per atom in nine of ten, but about one magnetic run in fifty ended in another state."}, "notes": ["A learned potential took the relaxation's first steps, and DFT finished it. No distortion of lower symmetry was looked for, except any that an order of spins or orbitals brings, so the crystal may be unstable against one.", "The hull is built from a list of measured and predicted phases of these elements, in the same method. Most of those were relaxed by a learned potential and then loosely by DFT, which in a few left the potential's cell as it was.", "The energies of the metals with a U, and of O₂, F₂ and Cl₂, each have a shift that is fitted to measured formation enthalpies.", "The states at the Fermi level are averaged over about 0.1 eV.", "A label such as Rb1 counts that element's sites, in the structure's order.", "The formation energy is relative to bcc Rb, Cr's fitted energy and Cl₂'s fitted energy.", "Our list of phases has no other structure of this formula, so none was compared.", "r²SCAN+U+rVV10 can choose the wrong magnetic order, or give one to a crystal that really has none."], "caution": "Some of these results are doubtful; see the notes after them.", "values": {"formation_energy_eV_per_atom": -1.721, "energy_above_hull_meV_per_atom": 80, "band_gap_eV": 0.0, "states_at_fermi_level_per_eV_per_atom": 0.82, "unenhanced_sommerfeld_coefficient_mJ_per_K2_per_mol_of_atoms": 1.94, "density_g_per_cm3": 2.99, "volume_Å3_per_atom": 28.11, "magnetic_order": "ferromagnetic", "kind_of_order_is_decided_in_this_method": true, "net_moment_μB_per_formula_unit": 2.0, "dimensions_of_bonding": 3, "is_polar": false, "nearest_neighbours_Å": {"Cr–Cl": 2.3, "Rb–Cl": 3.25}, "neighbours": {"Rb1": "6 Cl (2 at 3.37 and 4 at 3.55 Å) [RbCl₆ octahedron; 8 more Cl at 4.15 Å]", "Rb2": "10 Cl at 3.25 to 3.52 Å", "Cr": "6 Cl (4 at 2.30 and 2 at 2.33 Å) [CrCl₆ octahedron]", "Cl1": "6 Rb (2 at 3.37 and 4 at 3.52 Å)", "Cl2": "1 Cr at 2.33 Å and 4 Rb (2 at 3.38 and 2 at 3.55 Å)", "Cl3": "1 Cr at 2.30 Å and 3 Rb (1 at 3.25 and 2 at 3.37 Å)"}, "lowest_mixture_of_other_formulas": [{"formula": "Rb3Cr2Cl9", "space_group": "P6_3/mmc", "share_of_atoms": 0.636, "formation_energy_eV_per_atom": -1.846, "structure_is_by_analogy": true}, {"formula": "RbCl", "space_group": "Pm-3m", "share_of_atoms": 0.182, "formation_energy_eV_per_atom": -2.226, "structure_is_from": "the Materials Project"}, {"formula": "RbCl3", "space_group": "Pnma", "share_of_atoms": 0.182, "formation_energy_eV_per_atom": -1.216, "structure_is_by_analogy": true}], "energy_above_that_mixture_meV_per_atom": 80}, "structure": {"cell": {"a": 9.571, "c": 6.75}, "sites": [["Rb", "2a", 0, 0, 0], ["Rb", "4h", 0.1771, 0.6771, 0.5], ["Cr", "2d", 0, 0.5, 0], ["Cl", "2b", 0, 0, 0.5], ["Cl", "4g", 0.1718, 0.6718, 0], ["Cl", "8k", 0.3804, 0.8804, 0.2431]], "relaxed_in": "r²SCAN+U+rVV10 (U = 1 eV on Cr)", "before_relaxation": {"source": "a calculated one from the Alexandria database", "space_group": "P4/mbm", "cell": {"a": 9.871, "c": 6.939}, "sites": [["Rb", "2a", 0, 0, 0], ["Rb", "4h", 0.1782, 0.6782, 0.5], ["Cr", "2d", 0, 0.5, 0], ["Cl", "2b", 0, 0, 0.5], ["Cl", "4g", 0.1657, 0.6657, 0], ["Cl", "8k", 0.3842, 0.8842, 0.2358]]}}, "notes_on_the_results": {"notes": ["The RbCl in the mixture lies 5 meV per atom below its usual form, which is in space group Fm-3m (COD 9009736).", "Occupations of the d shells' natural orbitals, out of 1 for each spin, with U = 1 eV on Cr: Cr, majority 0.98, 0.97, 0.73, 0.45, 0.43 and minority 0.30 × 2, 0.11, 0.10 × 2.", "The electrons with a U may settle in several states, and this is the lowest that a search found in this cell.", "Any gap is under 0.05 eV. Its Fermi level lies about 0.2 eV below a gap of about 2.3 eV, with 2 holes between them for every 22 atoms.", "The crystal comes out as a metal with its U, which suits insulators: a U favours moments, and an order of charges or orbitals that would open a gap can be missed."]}, "run_times": {"relaxation_and_ground_state": ["The learned potential PET-OMat, first guess at the structure, which DFT may not use (22 atoms): 12 s on 4 vCPUs (AMD EPYC).", "r²SCAN+U+rVV10 single point, 12 runs (22 atoms): from 35 s (54 k-points, light settings) to 2.4 min (16 k-points, spin-polarised) on 4 vCPUs, summing to 13 min.", "r²SCAN+U+rVV10 single point, 15 runs (spin-polarised): from 10 s (22 atoms, 54 k-points, light settings) to 99 s (44 atoms, 96 k-points) on 16 vCPUs, summing to 9.4 min.", "r²SCAN+U+rVV10 search for the lowest filling of the orbitals, 2 runs (22 atoms, 8 k-points, spin-polarised, light settings): 89 s to 19 min each on 4 vCPUs (Intel Xeon).", "r²SCAN+U+rVV10 relaxation, 4 runs (spin-polarised): from 26 s (22 atoms, 72 k-points, 6 steps) to 70 s (44 atoms, 36 k-points, 5 steps) on 16 vCPUs (AMD EPYC), summing to 3.3 min.", "r²SCAN+U+rVV10 single point with band energies, 2 runs (22 atoms, 192 k-points, spin-polarised): 30 s (bands at 27 k-points) and 93 s (bands at 66 k-points) on 16 vCPUs.", "Together these used 6.2 vCPU-hours."]}}